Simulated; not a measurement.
{"formula": "Ti(N3)Cl3", "space_group": "P-1", "property": "phonon spectrum", "method": {"name": "harmonic phonons by finite displacements in r²SCAN+rVV10", "program": "The DFT code for the forces and phonopy 4.13 for the interpolation, with our own scripts for the force constants and sums", "known_error": "In our tests of r²SCAN on insulators without moments, the highest optical frequency at Γ, without any longitudinal shift, was typically 1.3% from the measured one (91 crystals) and the entropy at 298 K 1.2% (62), with nine in ten within about 6 and 4%, but one soft polar mode was 30% too low."}, "notes": ["The force constants are from frozen waves at 8 distinct wavevectors, on a superlattice that is at least 11 Å across.", "The LO–TO splitting is from Born charges and ε∞ found by perturbation theory with r²SCAN.", "The optical frequencies at Γ are without the shift of the longitudinal modes.", "The sums over the modes are given whether or not the crystal survives to each temperature, and leave out anharmonicity and thermal expansion.", "An instability between the calculated wavevectors could be missed, as could a weak one to a uniform strain.", "The Debye temperature is that of a Debye spectrum with the same mean frequency, and can lie far from the usual one, which rests on the sound waves.", "Wavevectors q are in the reciprocal axes of the conventional cell.", "The remaining notes are on the crystal's structure and ground state.", "r²SCAN makes azides too stable beside N₂. So an azide can seem stable though the real one would release energy by giving off N₂.", "The gap in r²SCAN+rVV10 is typically 20 to 30% too narrow, by our tests."], "caution": "Some of these results are doubtful; see the notes after them.", "values": {"has_imaginary_modes": false, "highest_frequency_cm-1": 2232, "optical_frequencies_at_gamma_cm-1": [65, 77, 81, 97, 101, 108, 115, 116, 119, 122, 142, 143, 151, 160, 167, 185, 204, 211, 218, 232, 238, 272, 307, 333, 346, 378, 407, 421, 421, 429, 448, 565, 572, 669, 670, 1295, 1315, 2210, 2215], "highest_longitudinal_frequency_at_gamma_cm-1": 2232, "frequencies_at_zone_boundary_cm-1": {"q = (0, 0, 1/2)": [21, 39, 49, 53, 76, 81, 93, 104, 107, 111, 113, 116, 128, 138, 142, 146, 159, 172, 185, 207, 210, 218, 232, 240, 272, 306, 335, 346, 379, 420, 421, 430, 438, 468, 565, 572, 669, 673, 1304, 1315, 2217, 2218], "q = (0, 1/2, 0)": [29, 34, 48, 58, 75, 77, 90, 103, 105, 114, 117, 119, 120, 138, 141, 149, 164, 168, 186, 209, 213, 217, 232, 240, 271, 306, 333, 348, 378, 397, 422, 428, 434, 487, 565, 573, 669, 670, 1303, 1318, 2216, 2224], "q = (0, 1/2, 1/2)": [34, 44, 48, 56, 80, 82, 91, 91, 104, 111, 113, 123, 126, 138, 140, 143, 162, 171, 185, 212, 213, 217, 232, 239, 271, 306, 332, 348, 377, 420, 420, 432, 441, 478, 565, 573, 669, 673, 1296, 1323, 2213, 2230], "q = (1/2, 0, 1/2)": [41, 53, 58, 67, 86, 91, 96, 102, 102, 118, 118, 120, 129, 139, 139, 156, 163, 164, 173, 184, 207, 224, 232, 253, 272, 309, 348, 351, 376, 420, 424, 427, 441, 451, 565, 572, 669, 679, 1296, 1320, 2212, 2220], "q = (1/2, 1/2, 0)": [44, 58, 58, 68, 89, 92, 97, 101, 104, 116, 116, 123, 126, 141, 144, 157, 162, 164, 170, 183, 205, 226, 232, 254, 273, 308, 343, 347, 376, 408, 426, 434, 442, 458, 565, 573, 669, 675, 1296, 1316, 2211, 2218], "q = (1/2, 0, 0)": [52, 59, 61, 63, 91, 97, 98, 98, 104, 109, 120, 123, 123, 136, 142, 158, 160, 169, 173, 180, 206, 224, 232, 253, 275, 312, 352, 354, 384, 411, 419, 430, 433, 452, 565, 572, 669, 678, 1302, 1312, 2215, 2215], "q = (1/2, 1/2, 1/2)": [52, 54, 63, 65, 84, 89, 90, 98, 101, 114, 120, 127, 137, 140, 142, 157, 161, 162, 170, 187, 205, 225, 233, 254, 274, 304, 341, 344, 372, 415, 432, 435, 444, 451, 565, 573, 669, 675, 1300, 1314, 2213, 2220]}, "dispersion_cm-1": {"(ζ, 0, 0)": {"ζ = 0": [0, 0, 0, 65, 79, 81, 97, 101, 108, 115, 117, 119, 126, 142, 143, 151, 161, 174, 185, 205, 211, 218, 232, 247, 272, 307, 346, 375, 378, 407, 421, 429, 438, 458, 565, 572, 669, 680, 1300, 1315, 2215, 2216], "ζ = 1/4*": [30, 33, 57, 67, 81, 90, 100, 100, 105, 109, 117, 119, 130, 137, 143, 151, 162, 170, 183, 191, 213, 219, 230, 254, 268, 311, 345, 366, 383, 411, 420, 426, 439, 454, 565, 572, 669, 679, 1301, 1314, 2215, 2216], "ζ = 1/2": [52, 59, 61, 63, 91, 97, 98, 98, 104, 109, 120, 123, 123, 136, 142, 158, 160, 169, 173, 180, 206, 224, 232, 253, 275, 312, 352, 354, 384, 411, 419, 430, 433, 452, 565, 572, 669, 678, 1302, 1312, 2215, 2215]}, "(0, ζ, 0)": {"ζ = 0": [0, 0, 0, 65, 78, 81, 97, 101, 108, 115, 117, 119, 122, 142, 143, 151, 160, 167, 185, 206, 211, 218, 232, 238, 272, 307, 334, 346, 378, 408, 421, 422, 429, 488, 565, 573, 669, 671, 1305, 1315, 2215, 2223], "ζ = 1/4*": [18, 21, 32, 63, 73, 84, 93, 102, 107, 111, 116, 118, 124, 140, 142, 150, 162, 167, 186, 207, 212, 217, 232, 239, 271, 306, 334, 347, 378, 402, 421, 427, 430, 488, 565, 573, 669, 671, 1304, 1317, 2216, 2224], "ζ = 1/2": [29, 34, 48, 58, 75, 77, 90, 103, 105, 114, 117, 119, 120, 138, 141, 149, 164, 168, 186, 209, 213, 217, 232, 240, 271, 306, 333, 348, 378, 397, 422, 428, 434, 487, 565, 573, 669, 670, 1303, 1318, 2216, 2224]}, "(0, 0, ζ)": {"ζ = 0": [0, 0, 0, 65, 77, 81, 97, 101, 108, 115, 117, 119, 122, 142, 143, 151, 160, 167, 185, 206, 211, 218, 232, 238, 272, 307, 333, 346, 378, 420, 421, 429, 442, 467, 565, 573, 669, 673, 1303, 1315, 2215, 2219], "ζ = 1/4*": [14, 24, 32, 61, 76, 82, 95, 104, 106, 112, 117, 117, 125, 141, 143, 147, 160, 170, 185, 207, 211, 218, 232, 239, 272, 307, 334, 346, 378, 420, 421, 429, 440, 467, 565, 573, 669, 673, 1303, 1315, 2216, 2219], "ζ = 1/2": [21, 39, 49, 53, 76, 81, 93, 104, 107, 111, 113, 116, 128, 138, 142, 146, 159, 172, 185, 207, 210, 218, 232, 240, 272, 306, 335, 346, 379, 420, 421, 430, 438, 468, 565, 572, 669, 673, 1304, 1315, 2217, 2218]}}, "density_of_states": {"bin_width_cm-1": 200, "percent_of_modes": [47, 22, 17, 5, 0, 0, 5, 0, 0, 0, 0, 5]}, "mean_frequency_cm-1": 394, "mean_frequency_by_element_cm-1": {"Ti": 273, "N": 648, "Cl": 180}, "debye_temperature_of_the_mean_frequency_K": 755, "widest_gap_cm-1": 887, "branch_groups": [{"branches": 24, "range_cm-1": [0, 256], "kinetic_energy_percent": {"Cl": 59, "N": 28, "Ti": 12}}, {"branches": 1, "range_cm-1": [267, 275], "kinetic_energy_percent": {"N": 49, "Cl": 47}}, {"branches": 1, "range_cm-1": [304, 312], "kinetic_energy_percent": {"Cl": 47, "N": 46}}, {"branches": 3, "range_cm-1": [332, 384], "kinetic_energy_percent": {"N": 43, "Cl": 30, "Ti": 27}}, {"branches": 5, "range_cm-1": [397, 489], "kinetic_energy_percent": {"Ti": 42, "Cl": 39, "N": 19}}, {"branches": 1, "range_cm-1": [565, 565], "kinetic_energy_percent": {"N": 100}}, {"branches": 1, "range_cm-1": [572, 573], "kinetic_energy_percent": {"N": 100}}, {"branches": 2, "range_cm-1": [668, 686], "kinetic_energy_percent": {"N": 99}}, {"branches": 2, "range_cm-1": [1295, 1323], "kinetic_energy_percent": {"N": 100}}, {"branches": 2, "range_cm-1": [2210, 2232], "kinetic_energy_percent": {"N": 100}}], "zero_point_energy_meV_per_atom": 73.2, "vibrational_free_energy_meV_per_atom": {"50 K": 73, "100 K": 69, "200 K": 54, "298 K": 31, "600 K": -76, "1000 K": -273}, "vibrational_entropy_J_per_K_mol_atoms": {"50 K": 3.3, "100 K": 9.2, "200 K": 19.0, "298 K": 26.3, "600 K": 41.0, "1000 K": 52.8}, "isochoric_heat_capacity_J_per_K_mol_atoms": {"50 K": 5.7, "100 K": 11.3, "200 K": 16.9, "298 K": 19.5, "600 K": 22.3, "1000 K": 23.6}, "isochoric_specific_heat_at_298_K_J_per_g_K": 0.694, "mean_on_site_force_constant_N_per_m": {"Ti": 276, "N": 705, "Cl": 96}, "rms_displacement_along_one_axis_at_298_K_Å": null, "rms_displacement_along_one_axis_at_0_K_Å": null, "rms_displacement_by_axis_at_298_K_Å": null}, "structure": {"cell": {"a": 5.783, "b": 6.569, "c": 7.461, "alpha": 87.66, "beta": 82.78, "gamma": 79.11}, "sites": [["Ti", "2i", 0.2184, 0.4309, 0.1362], ["N", "2i", 0.1102, 0.3852, 0.8783], ["N", "2i", 0.2136, 0.2529, 0.7697], ["N", "2i", 0.3107, 0.1323, 0.6702], ["Cl", "2i", 0.1189, 0.1445, 0.2554], ["Cl", "2i", 0.2617, 0.583, 0.3857], ["Cl", "2i", 0.3922, 0.7351, 0.9621]], "relaxed_in": "r²SCAN+rVV10", "starting_structure": "a measured one from the Crystallography Open Database"}, "ground_state": {"method": "r²SCAN+rVV10", "program": "dft", "energy_above_hull_meV_per_atom": 268, "magnetic_order": "none"}, "notes_on_the_results": {"notes": ["No mode is imaginary at the wavevectors that were calculated. Between them the interpolation dips to 4i cm⁻¹ in a few modes, which is probably its own error.", "The zone's boundary is listed only where a wave doubles the cell. The softest mode there has 52% of its kinetic energy on Cl, 28% on Ti and 20% on N, and moves the atoms mostly along b.", "The displacements are unsettled and may be far off, and the sums at 50 to 200 K are less sure than the rest, since they rest on the longest waves, which the interpolation makes too soft.", "The dispersion's lines are in the reciprocal axes of the conventional cell, and run from Γ up to the wave that doubles the primitive cell. A point with * is interpolated, which is least sure for the lowest branches, and can make a real mode imaginary. At ζ = 0 the longitudinal modes have their shift for that direction. Here the interpolation may well make the lowest modes too soft."]}, "run_times": {"this_property": ["r²SCAN+rVV10 single point, 190 runs: from 5 s (14 atoms, 64 k-points) to 25 s (28 atoms, 32 k-points) on 16 vCPUs, summing to 39 min.", "r²SCAN DFPT permittivity and Born charges with their ground state (14 atoms, 60 k-points, further k-points of its own for the field's response): 13 s on 16 vCPUs (AMD EPYC).", "phonopy, phonon spectrum and thermal properties from given force constants (14 atoms): 6 s on 4 vCPUs (AMD EPYC).", "phonopy, phonon density of states from given force constants (14 atoms): 3 s on 4 vCPUs (AMD EPYC).", "phonopy, phonon dispersion from given force constants (14 atoms): 2 s on 4 vCPUs (AMD EPYC).", "Together these used 10 vCPU-hours."]}}